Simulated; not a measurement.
{"series": "Guests on Sr's site in SrTiO3 (Pm-3m)", "what_changes": "the guest", "about": "These values are gathered from the members' own records, and the series may have further members that aren't given here. A pair of members is compared in the methods that have both. The methods disagree on it if two put it in opposite orders, each by more than any stated margin, and it's otherwise too close to tell if one is within that margin. Signs are counted likewise. A percentage is null where the mean size is within the margin. Agreement between methods doesn't show that they're right.", "quantities": [{"quantity": "the donor level, at which it stops being positive, in eV below the conduction-band bottom", "methods_and_checks": ["Each member is one guest atom in a supercell at one k-point, corrected for the cell's size, and usually by a larger cell in r²SCAN, which in narrow gaps has four. With VASP its structures were searched for in PBEsol and relaxed in r²SCAN, with rVV10 where that is named. The hybrids HSE06 and DD-RSH-CAM, in our DFT code, start mainly from those and from each other's, and r²SCAN's levels are set against HSE06's band edges, so the three aren't independent. Spin–orbit coupling is left out. Where an element has several sites, members may be on different ones. A value that isn't settled is left out, and the members' own records have further doubts. On 104 measured levels r²SCAN was 14% of the gap off on average, which passed our mark. It missed on 3d metals on a site and in Ge. On 105 measured levels HSE06 was 13% of the gap off on average, which passed our mark. It missed on 3d metals on a site, on interstitials and in Ge. On 98 measured levels DD-RSH-CAM was 16% of the gap off on average, which passed our mark. It missed on 3d metals on a site, on interstitials, in Ge, on single acceptors, on interstitial hydrogen and on 3d metals. The tests of the method as it's run here weren't blind: the calculation, and our rules for which values count, were refined after results on those cases had been seen, though nothing was fitted to them. In earlier blind tests against measurement, all three passed our mark on hydrogen and missed it on single donors, and r²SCAN passed it on 3d metals and missed it on single acceptors. A level in the gap is never negative, so the tally of signs says nothing here."], "members": [{"member": "Li", "note": "It is (+1/−1) in each method. The host is probably unstable at 0 K.", "r²SCAN": 2.71, "HSE06": 2.59, "DD-RSH-CAM": 3.04}, {"member": "B", "note": "A hydrogen-like model gives it in r²SCAN and HSE06. The host is probably unstable at 0 K.", "r²SCAN": 0.0, "HSE06": 0.0, "DD-RSH-CAM": 0.45}, {"member": "C", "note": "It is (+2/0) in r²SCAN and DD-RSH-CAM. A hydrogen-like model gives it in HSE06. The host is probably unstable at 0 K.", "r²SCAN": 0.12, "HSE06": 0.0, "DD-RSH-CAM": 0.23}, {"member": "Na", "note": "It is (+1/−1) in each method. The host is probably unstable at 0 K.", "r²SCAN": 2.87, "HSE06": 2.7, "DD-RSH-CAM": 3.12}, {"member": "Mg", "note": "It is (+2/0) in each method. The host is probably unstable at 0 K.", "r²SCAN": 2.65, "HSE06": 2.53, "DD-RSH-CAM": 2.99}, {"member": "Al", "note": "A hydrogen-like model gives it in r²SCAN and HSE06. The host is probably unstable at 0 K.", "r²SCAN": 0.0, "HSE06": 0.0, "DD-RSH-CAM": 0.36}, {"member": "Si", "note": "It is (+2/0) in each method. The host is probably unstable at 0 K. It has no larger supercell.", "r²SCAN": 0.15, "HSE06": 0.08, "DD-RSH-CAM": 0.51}, {"member": "P", "note": "None is counted, though there may be one, in r²SCAN. It isn't settled in HSE06 and DD-RSH-CAM. The host is probably unstable at 0 K."}, {"member": "K", "note": "None is counted, though there may be one, in r²SCAN. It isn't settled in HSE06 and DD-RSH-CAM. The host is probably unstable at 0 K. It has no larger supercell."}, {"member": "Ca", "note": "It is (+2/0) in each method. The host is probably unstable at 0 K.", "r²SCAN": 2.85, "HSE06": 2.67, "DD-RSH-CAM": 3.08}, {"member": "Sc", "note": "A hydrogen-like model gives it in r²SCAN and HSE06. The host is probably unstable at 0 K.", "r²SCAN": 0.0, "HSE06": 0.0, "DD-RSH-CAM": 0.39}, {"member": "V", "note": "The host is probably unstable at 0 K.", "r²SCAN": 0.5, "HSE06": 0.49, "DD-RSH-CAM": 1.08}, {"member": "Cr", "note": "The host is probably unstable at 0 K.", "r²SCAN": 0.21, "HSE06": 0.4, "DD-RSH-CAM": 0.99}, {"member": "Mn", "note": "The host is probably unstable at 0 K.", "r²SCAN": 1.2, "HSE06": 1.5, "DD-RSH-CAM": 2.53}, {"member": "Fe", "note": "The host is probably unstable at 0 K.", "r²SCAN": 1.07, "HSE06": 1.28, "DD-RSH-CAM": 1.42}, {"member": "Co", "note": "The host is probably unstable at 0 K. It has no larger supercell. It was also given starting structures that our other runs suggested, which other members may have lacked.", "r²SCAN": 1.65, "HSE06": 1.9, "DD-RSH-CAM": 2.93}, {"member": "Ni", "note": "The host is probably unstable at 0 K.", "r²SCAN": 1.73, "HSE06": 2.28, "DD-RSH-CAM": 3.25}, {"member": "Cu", "note": "The host is probably unstable at 0 K.", "r²SCAN": 1.98, "HSE06": 2.31, "DD-RSH-CAM": 3.64}, {"member": "Zn", "note": "It is (+2/0) in each method. The host is probably unstable at 0 K.", "r²SCAN": 2.66, "HSE06": 2.51, "DD-RSH-CAM": 2.92}, {"member": "Ga", "note": "It is (+1/−1) in each method. The host is probably unstable at 0 K.", "r²SCAN": 0.46, "HSE06": 0.38, "DD-RSH-CAM": 0.73}, {"member": "Ge", "note": "It is (+2/0) in each method. The host is probably unstable at 0 K.", "r²SCAN": 1.29, "HSE06": 1.2, "DD-RSH-CAM": 1.6}, {"member": "As", "note": "A hydrogen-like model gives it in each method. The host is probably unstable at 0 K.", "r²SCAN": 0.0, "HSE06": 0.0, "DD-RSH-CAM": 0.0}, {"member": "Y", "note": "A hydrogen-like model gives it in r²SCAN and HSE06. The host is probably unstable at 0 K.", "r²SCAN": 0.0, "HSE06": 0.0, "DD-RSH-CAM": 0.29}, {"member": "Zr", "note": "A hydrogen-like model gives it in r²SCAN and HSE06. It isn't settled in DD-RSH-CAM. The host is probably unstable at 0 K.", "r²SCAN": 0.0, "HSE06": 0.0}, {"member": "Nb", "note": "None is counted, though there may be one, in r²SCAN. It isn't settled in HSE06 and DD-RSH-CAM. The host is probably unstable at 0 K."}, {"member": "Mo", "note": "A spread carrier makes it less sure in DD-RSH-CAM. It isn't settled in r²SCAN and HSE06. The host is probably unstable at 0 K.", "DD-RSH-CAM": 0.38}, {"member": "Ru", "note": "The host is probably unstable at 0 K.", "r²SCAN": 1.06, "HSE06": 0.96, "DD-RSH-CAM": 1.4}, {"member": "Rh", "note": "It is (+1/−1) in HSE06. The host is probably unstable at 0 K.", "r²SCAN": 0.92, "HSE06": 0.98, "DD-RSH-CAM": 1.45}, {"member": "Pd", "note": "The host is probably unstable at 0 K.", "r²SCAN": 1.81, "HSE06": 2.22, "DD-RSH-CAM": 2.88}, {"member": "Ag", "note": "It is (+1/−1) in r²SCAN. It is (+3/−1) in HSE06. It isn't settled in DD-RSH-CAM. The host is probably unstable at 0 K.", "r²SCAN": 2.54, "HSE06": 2.68}, {"member": "Cd", "note": "It is (+2/0) in each method. The host is probably unstable at 0 K.", "r²SCAN": 2.71, "HSE06": 2.56, "DD-RSH-CAM": 2.96}, {"member": "In", "note": "It is (+1/−1) in each method. The host is probably unstable at 0 K.", "r²SCAN": 0.44, "HSE06": 0.45, "DD-RSH-CAM": 0.93}, {"member": "Sn", "note": "It is (+2/0) in each method. The host is probably unstable at 0 K.", "r²SCAN": 1.26, "HSE06": 1.3, "DD-RSH-CAM": 1.82}, {"member": "Sb", "note": "None is counted, though there may be one, in r²SCAN. It isn't settled in HSE06 and DD-RSH-CAM. The host is probably unstable at 0 K."}, {"member": "Ba", "note": "None is counted, though there may be one, in each method. The host is probably unstable at 0 K."}, {"member": "La", "note": "A hydrogen-like model gives it in r²SCAN and HSE06. The host is probably unstable at 0 K.", "r²SCAN": 0.0, "HSE06": 0.0, "DD-RSH-CAM": 0.31}, {"member": "Gd", "note": "A hydrogen-like model gives it in r²SCAN and HSE06. The host is probably unstable at 0 K. Its 4f electrons are held in the core.", "r²SCAN": 0.0, "HSE06": 0.0, "DD-RSH-CAM": 0.33}, {"member": "Er", "note": "A hydrogen-like model gives it in each method. The host is probably unstable at 0 K. Its 4f electrons are held in the core.", "r²SCAN": 0.0, "HSE06": 0.0, "DD-RSH-CAM": 0.0}, {"member": "Hf", "note": "A hydrogen-like model gives it in r²SCAN and HSE06. It isn't settled in DD-RSH-CAM. The host is probably unstable at 0 K.", "r²SCAN": 0.0, "HSE06": 0.0}, {"member": "Ta", "note": "A hydrogen-like model gives it in r²SCAN and HSE06. It isn't settled in DD-RSH-CAM. The host is probably unstable at 0 K.", "r²SCAN": 0.0, "HSE06": 0.0}, {"member": "W", "note": "None is counted, though there may be one, in r²SCAN. It isn't settled in HSE06 and DD-RSH-CAM. The host is probably unstable at 0 K."}, {"member": "Ir", "note": "It is (+1/−1) in r²SCAN and HSE06. The host is probably unstable at 0 K. It has no larger supercell.", "r²SCAN": 0.85, "HSE06": 0.88, "DD-RSH-CAM": 1.35}, {"member": "Pt", "note": "It is (+2/0) in HSE06 and DD-RSH-CAM. The host is probably unstable at 0 K. It has no larger supercell.", "r²SCAN": 1.74, "HSE06": 1.94, "DD-RSH-CAM": 2.52}, {"member": "Au", "note": "It is (+1/−1) in each method. The host is probably unstable at 0 K.", "r²SCAN": 1.74, "HSE06": 1.56, "DD-RSH-CAM": 2.17}, {"member": "Pb", "note": "None is counted, though there may be one, in each method. The host is probably unstable at 0 K."}, {"member": "Bi", "note": "A hydrogen-like model gives it in each method. The host is probably unstable at 0 K.", "r²SCAN": 0.0, "HSE06": 0.0, "DD-RSH-CAM": 0.0}], "agreement": {"margin": 0.05, "all methods": {"on_each_member's_sign": {"agree": 25, "disagree": 0, "too_close_to_tell": 13}, "on_each_pair's_order": {"agree": 571, "disagree": 31, "too_close_to_tell": 101}}, "HSE06 against r²SCAN": {"on_each_member's_sign": {"agree": 25, "disagree": 0, "too_close_to_tell": 13}, "on_each_pair's_order": {"agree": 593, "disagree": 9, "too_close_to_tell": 101}, "mean_difference": 0.0311, "mean_absolute_difference_as_percent_of_the_mean_size": 10.9, "mean_absolute_difference_in_changes_between_members_as_percent_of_their_mean_size": 15.4}, "DD-RSH-CAM against r²SCAN": {"on_each_member's_sign": {"agree": 25, "disagree": 0, "too_close_to_tell": 9}, "on_each_pair's_order": {"agree": 475, "disagree": 26, "too_close_to_tell": 60}, "mean_difference": 0.501, "mean_absolute_difference_as_percent_of_the_mean_size": 46.5, "mean_absolute_difference_in_changes_between_members_as_percent_of_their_mean_size": 36.8}}}, {"quantity": "the acceptor level, at which it turns negative, in eV above the valence-band top", "methods_and_checks": ["Each member is one guest atom in a supercell at one k-point, corrected for the cell's size, and usually by a larger cell in r²SCAN, which in narrow gaps has four. With VASP its structures were searched for in PBEsol and relaxed in r²SCAN, with rVV10 where that is named. The hybrids HSE06 and DD-RSH-CAM, in our DFT code, start mainly from those and from each other's, and r²SCAN's levels are set against HSE06's band edges, so the three aren't independent. Spin–orbit coupling is left out. Where an element has several sites, members may be on different ones. A value that isn't settled is left out, and the members' own records have further doubts. On 104 measured levels r²SCAN was 14% of the gap off on average, which passed our mark. It missed on 3d metals on a site and in Ge. On 105 measured levels HSE06 was 13% of the gap off on average, which passed our mark. It missed on 3d metals on a site, on interstitials and in Ge. On 98 measured levels DD-RSH-CAM was 16% of the gap off on average, which passed our mark. It missed on 3d metals on a site, on interstitials, in Ge, on single acceptors, on interstitial hydrogen and on 3d metals. The tests of the method as it's run here weren't blind: the calculation, and our rules for which values count, were refined after results on those cases had been seen, though nothing was fitted to them. In earlier blind tests against measurement, all three passed our mark on hydrogen and missed it on single donors, and r²SCAN passed it on 3d metals and missed it on single acceptors. A level in the gap is never negative, so the tally of signs says nothing here."], "members": [{"member": "Li", "note": "It is (+1/−1) in each method. The host is probably unstable at 0 K.", "r²SCAN": 0.62, "HSE06": 0.74, "DD-RSH-CAM": 1.23}, {"member": "B", "note": "None was found in each method. The host is probably unstable at 0 K."}, {"member": "C", "note": "None is counted, though there may be one, in each method. The host is probably unstable at 0 K."}, {"member": "Na", "note": "It is (+1/−1) in each method. The host is probably unstable at 0 K.", "r²SCAN": 0.46, "HSE06": 0.63, "DD-RSH-CAM": 1.15}, {"member": "Mg", "note": "None is counted, though there may be one, in each method. The host is probably unstable at 0 K."}, {"member": "Al", "note": "None was found in each method. The host is probably unstable at 0 K."}, {"member": "Si", "note": "None is counted, though there may be one, in each method. The host is probably unstable at 0 K. It has no larger supercell."}, {"member": "P", "note": "None is counted, though there may be one, in r²SCAN. It isn't settled in HSE06 and DD-RSH-CAM. The host is probably unstable at 0 K."}, {"member": "K", "note": "None is counted, though there may be one, in r²SCAN. It isn't settled in HSE06 and DD-RSH-CAM. The host is probably unstable at 0 K. It has no larger supercell."}, {"member": "Ca", "note": "None is counted, though there may be one, in each method. The host is probably unstable at 0 K."}, {"member": "Sc", "note": "None is counted, though there may be one, in each method. The host is probably unstable at 0 K."}, {"member": "V", "note": "None was found in HSE06. None is counted, though there may be one, in r²SCAN. The host is probably unstable at 0 K.", "DD-RSH-CAM": 3.8}, {"member": "Cr", "note": "None is counted, though there may be one, in each method. The host is probably unstable at 0 K."}, {"member": "Mn", "note": "None was found in HSE06. None is counted, though there may be one, in r²SCAN. It isn't settled in DD-RSH-CAM. The host is probably unstable at 0 K."}, {"member": "Fe", "note": "It is (0/−2) in DD-RSH-CAM. None was found in HSE06. The host is probably unstable at 0 K.", "r²SCAN": 3.16, "DD-RSH-CAM": 3.69}, {"member": "Co", "note": "None is counted, though there may be one, in HSE06. The host is probably unstable at 0 K. It has no larger supercell. It was also given starting structures that our other runs suggested, which other members may have lacked.", "r²SCAN": 2.9, "DD-RSH-CAM": 3.97}, {"member": "Ni", "note": "It is (0/−2) in DD-RSH-CAM. The host is probably unstable at 0 K.", "r²SCAN": 2.82, "HSE06": 2.95, "DD-RSH-CAM": 4.25}, {"member": "Cu", "note": "The host is probably unstable at 0 K.", "r²SCAN": 2.3, "HSE06": 2.54, "DD-RSH-CAM": 3.7}, {"member": "Zn", "note": "None is counted, though there may be one, in each method. The host is probably unstable at 0 K."}, {"member": "Ga", "note": "It is (+1/−1) in each method. The host is probably unstable at 0 K.", "r²SCAN": 2.87, "HSE06": 2.95, "DD-RSH-CAM": 3.53}, {"member": "Ge", "note": "None is counted, though there may be one, in each method. The host is probably unstable at 0 K."}, {"member": "As", "note": "None is counted, though there may be one, in each method. The host is probably unstable at 0 K."}, {"member": "Y", "note": "None is counted, though there may be one, in each method. The host is probably unstable at 0 K."}, {"member": "Zr", "note": "None is counted, though there may be one, in each method. The host is probably unstable at 0 K."}, {"member": "Nb", "note": "None is counted, though there may be one, in each method. The host is probably unstable at 0 K."}, {"member": "Mo", "note": "None is counted, though there may be one, in each method. The host is probably unstable at 0 K."}, {"member": "Ru", "note": "It is (0/−2) in r²SCAN. The host is probably unstable at 0 K.", "r²SCAN": 3.18, "HSE06": 3.12, "DD-RSH-CAM": 3.65}, {"member": "Rh", "note": "It is (+1/−1) in HSE06. The host is probably unstable at 0 K.", "r²SCAN": 2.47, "HSE06": 2.35, "DD-RSH-CAM": 2.86}, {"member": "Pd", "note": "The host is probably unstable at 0 K.", "r²SCAN": 2.49, "HSE06": 2.73, "DD-RSH-CAM": 3.0}, {"member": "Ag", "note": "It is (+1/−1) in r²SCAN. It is (+3/−1) in HSE06. It isn't settled in DD-RSH-CAM. The host is probably unstable at 0 K.", "r²SCAN": 0.79, "HSE06": 0.65}, {"member": "Cd", "note": "None is counted, though there may be one, in each method. The host is probably unstable at 0 K."}, {"member": "In", "note": "It is (+1/−1) in each method. The host is probably unstable at 0 K.", "r²SCAN": 2.89, "HSE06": 2.88, "DD-RSH-CAM": 3.34}, {"member": "Sn", "note": "None is counted, though there may be one, in each method. The host is probably unstable at 0 K."}, {"member": "Sb", "note": "None is counted, though there may be one, in r²SCAN. It isn't settled in HSE06 and DD-RSH-CAM. The host is probably unstable at 0 K."}, {"member": "Ba", "note": "None is counted, though there may be one, in each method. The host is probably unstable at 0 K."}, {"member": "La", "note": "None is counted, though there may be one, in each method. The host is probably unstable at 0 K."}, {"member": "Ce", "note": "None is counted, though there may be one, in each method. The host is probably unstable at 0 K."}, {"member": "Gd", "note": "None is counted, though there may be one, in each method. The host is probably unstable at 0 K. Its 4f electrons are held in the core."}, {"member": "Er", "note": "None is counted, though there may be one, in each method. The host is probably unstable at 0 K. Its 4f electrons are held in the core."}, {"member": "Hf", "note": "None is counted, though there may be one, in each method. The host is probably unstable at 0 K."}, {"member": "Ta", "note": "None is counted, though there may be one, in r²SCAN and HSE06. It isn't settled in DD-RSH-CAM. The host is probably unstable at 0 K."}, {"member": "W", "note": "None is counted, though there may be one, in r²SCAN. It isn't settled in HSE06 and DD-RSH-CAM. The host is probably unstable at 0 K."}, {"member": "Re", "note": "None is counted, though there may be one, in each method. The host is probably unstable at 0 K."}, {"member": "Ir", "note": "It is (+1/−1) in r²SCAN and HSE06. The host is probably unstable at 0 K. It has no larger supercell.", "r²SCAN": 2.48, "HSE06": 2.45, "DD-RSH-CAM": 2.98}, {"member": "Au", "note": "It is (+1/−1) in each method. The host is probably unstable at 0 K.", "r²SCAN": 1.59, "HSE06": 1.77, "DD-RSH-CAM": 2.09}, {"member": "Pb", "note": "None is counted, though there may be one, in each method. The host is probably unstable at 0 K."}, {"member": "Bi", "note": "None is counted, though there may be one, in each method. The host is probably unstable at 0 K."}], "agreement": {"margin": 0.05, "all methods": {"on_each_member's_sign": {"agree": 14, "disagree": 0}, "on_each_pair's_order": {"agree": 66, "disagree": 12, "too_close_to_tell": 11}}, "DD-RSH-CAM against r²SCAN": {"on_each_member's_sign": {"agree": 13, "disagree": 0}, "on_each_pair's_order": {"agree": 57, "disagree": 11, "too_close_to_tell": 10}, "mean_difference": 0.708, "mean_absolute_difference_as_percent_of_the_mean_size": 30.5, "mean_absolute_difference_in_changes_between_members_as_percent_of_their_mean_size": 38.7}, "HSE06 against r²SCAN": {"on_each_member's_sign": {"agree": 12, "disagree": 0}, "on_each_pair's_order": {"agree": 56, "disagree": 4, "too_close_to_tell": 6}, "mean_difference": 0.0667, "mean_absolute_difference_as_percent_of_the_mean_size": 6.1, "mean_absolute_difference_in_changes_between_members_as_percent_of_their_mean_size": 14.7}}}, {"quantity": "formation energy from the elements at 0 K, with the Fermi level in mid-gap, in eV", "methods_and_checks": ["The guest comes from its element at 0 K, and any atom that it replaces returns to its own, so no compound limits their chemical potentials. The Fermi level is in the middle of HSE06's gap, and each method has its own lowest charge there. The elements have r²SCAN's structures and magnetic orders in each method, but for weak moments and moves worth under 0.05 eV, and any change that r²SCAN found in a larger supercell is added in each. Unless it's noted otherwise, the r²SCAN and rev-vdW-DF2 values are VASP's, shifted by our DFT code's difference from it on single points in r²SCAN. The HSE06 value comes from the same code and supercells as its levels, with no dispersion forces. The rev-vdW-DF2 value comes from single points in VASP on r²SCAN's structures and spins, at each charge within 0.5 eV of the lowest in r²SCAN. HSE06's and rev-vdW-DF2's formation energies haven't been checked against measurements."], "members": [{"member": "Li", "note": "The host is probably unstable at 0 K.", "r²SCAN": 4.16, "HSE06": 3.84, "rev-vdW-DF2": 4.0}, {"member": "B", "note": "The host is probably unstable at 0 K.", "r²SCAN": 2.55, "HSE06": 1.97, "rev-vdW-DF2": 2.57}, {"member": "C", "note": "The shift of VASP's values is 0.30 eV downwards. The host is probably unstable at 0 K.", "r²SCAN": 5.71, "HSE06": 4.93, "rev-vdW-DF2": 5.59}, {"member": "Na", "note": "The host is probably unstable at 0 K.", "r²SCAN": 3.87, "HSE06": 3.77, "rev-vdW-DF2": 3.77}, {"member": "Mg", "note": "The host is probably unstable at 0 K.", "r²SCAN": 2.51, "HSE06": 2.32, "rev-vdW-DF2": 2.44}, {"member": "Al", "note": "The host is probably unstable at 0 K.", "r²SCAN": 1.48, "HSE06": 1.15, "rev-vdW-DF2": 1.53}, {"member": "Si", "note": "The host is probably unstable at 0 K. It has no larger supercell.", "r²SCAN": 2.14, "HSE06": 1.67, "rev-vdW-DF2": 2.29}, {"member": "P", "note": "The host is probably unstable at 0 K.", "r²SCAN": 2.44, "HSE06": 1.73, "rev-vdW-DF2": 2.76}, {"member": "K", "note": "The host is probably unstable at 0 K. It has no larger supercell.", "r²SCAN": 3.67, "HSE06": 3.74, "rev-vdW-DF2": 3.48}, {"member": "Ca", "note": "The host is probably unstable at 0 K.", "r²SCAN": 0.26, "HSE06": 0.2, "rev-vdW-DF2": 0.24}, {"member": "Sc", "note": "HSE06's value rests on elemental Sc, and a hybrid is poorly suited to a metal with partly filled d bands. The host is probably unstable at 0 K.", "r²SCAN": -0.85, "HSE06": -1.2, "rev-vdW-DF2": -0.69}, {"member": "V", "note": "The charge in mid-gap is +3 in r²SCAN, +2 in HSE06, +3 in rev-vdW-DF2. HSE06's value rests on elemental V, and a hybrid is poorly suited to a metal with partly filled d bands. The shift of VASP's values is 0.34 eV downwards. The host is probably unstable at 0 K.", "r²SCAN": 1.91, "HSE06": 1.37, "rev-vdW-DF2": 2.0}, {"member": "Cr", "note": "HSE06's value rests on elemental Cr, and a hybrid is poorly suited to a magnetic metal. The host is probably unstable at 0 K.", "r²SCAN": 3.14, "HSE06": 2.66, "rev-vdW-DF2": 3.74}, {"member": "Mn", "note": "HSE06's value rests on elemental Mn, and a hybrid is poorly suited to a magnetic metal. The host is probably unstable at 0 K.", "r²SCAN": 3.58, "HSE06": 2.99, "rev-vdW-DF2": 4.11}, {"member": "Fe", "note": "HSE06's value rests on elemental Fe, and a hybrid is poorly suited to a magnetic metal. The host is probably unstable at 0 K.", "r²SCAN": 5.09, "HSE06": 4.2, "rev-vdW-DF2": 5.62}, {"member": "Co", "note": "The charge in mid-gap is +1 in r²SCAN, 0 in HSE06, +1 in rev-vdW-DF2. HSE06's value rests on elemental Co, and a hybrid is poorly suited to a magnetic metal. The shift of VASP's values is 0.21 eV downwards. The host is probably unstable at 0 K. It has no larger supercell. It was also given starting structures that our other runs suggested, which other members may have lacked.", "r²SCAN": 5.99, "HSE06": 4.75, "rev-vdW-DF2": 6.42}, {"member": "Ni", "note": "HSE06's value rests on elemental Ni, and a hybrid is poorly suited to a magnetic metal. The host is probably unstable at 0 K.", "r²SCAN": 6.38, "HSE06": 5.25, "rev-vdW-DF2": 6.5}, {"member": "Cu", "note": "The host is probably unstable at 0 K.", "r²SCAN": 6.88, "HSE06": 6.25, "rev-vdW-DF2": 7.0}, {"member": "Zn", "note": "The host is probably unstable at 0 K.", "r²SCAN": 5.36, "HSE06": 5.03, "rev-vdW-DF2": 5.32}, {"member": "Ga", "note": "The host is probably unstable at 0 K.", "r²SCAN": 4.27, "HSE06": 3.92, "rev-vdW-DF2": 4.29}, {"member": "Ge", "note": "The host is probably unstable at 0 K.", "r²SCAN": 4.68, "HSE06": 4.23, "rev-vdW-DF2": 4.72}, {"member": "As", "note": "The host is probably unstable at 0 K.", "r²SCAN": 4.97, "HSE06": 4.52, "rev-vdW-DF2": 4.73}, {"member": "Y", "note": "HSE06's value rests on elemental Y, and a hybrid is poorly suited to a metal with partly filled d bands. The host is probably unstable at 0 K.", "r²SCAN": -1.95, "HSE06": -2.15, "rev-vdW-DF2": -1.78}, {"member": "Zr", "note": "HSE06's value rests on elemental Zr, and a hybrid is poorly suited to a metal with partly filled d bands. The host is probably unstable at 0 K.", "r²SCAN": -1.7, "HSE06": -1.99, "rev-vdW-DF2": -1.39}, {"member": "Nb", "note": "HSE06's value rests on elemental Nb, and a hybrid is poorly suited to a metal with partly filled d bands. The host is probably unstable at 0 K.", "r²SCAN": 0.09, "HSE06": -0.11, "rev-vdW-DF2": 0.26}, {"member": "Mo", "note": "HSE06's value rests on elemental Mo, and a hybrid is poorly suited to a metal with partly filled d bands. The host is probably unstable at 0 K.", "r²SCAN": 2.62, "HSE06": 2.49, "rev-vdW-DF2": 2.64}, {"member": "Ru", "note": "HSE06's value rests on elemental Ru, and a hybrid is poorly suited to a metal with partly filled d bands. The host is probably unstable at 0 K.", "r²SCAN": 6.83, "HSE06": 6.2, "rev-vdW-DF2": 7.16}, {"member": "Rh", "note": "HSE06's value rests on elemental Rh, and a hybrid is poorly suited to a metal with partly filled d bands. The host is probably unstable at 0 K.", "r²SCAN": 6.91, "HSE06": 6.19, "rev-vdW-DF2": 7.06}, {"member": "Pd", "note": "HSE06's value rests on elemental Pd, and a hybrid is poorly suited to a metal with partly filled d bands. The host is probably unstable at 0 K.", "r²SCAN": 7.58, "HSE06": 6.85, "rev-vdW-DF2": 7.52}, {"member": "Ag", "note": "The host is probably unstable at 0 K.", "r²SCAN": 7.05, "HSE06": 6.86, "rev-vdW-DF2": 6.92}, {"member": "Cd", "note": "The host is probably unstable at 0 K.", "r²SCAN": 5.24, "HSE06": 5.16, "rev-vdW-DF2": 5.26}, {"member": "In", "note": "The host is probably unstable at 0 K.", "r²SCAN": 4.37, "HSE06": 4.4, "rev-vdW-DF2": 4.48}, {"member": "Sn", "note": "The host is probably unstable at 0 K.", "r²SCAN": 4.38, "HSE06": 4.3, "rev-vdW-DF2": 4.31}, {"member": "Sb", "note": "The host is probably unstable at 0 K.", "r²SCAN": 4.56, "rev-vdW-DF2": 4.39}, {"member": "Ba", "note": "The host is probably unstable at 0 K.", "r²SCAN": 0.33, "HSE06": 0.32, "rev-vdW-DF2": 0.25}, {"member": "La", "note": "HSE06's value rests on elemental La, and a hybrid is poorly suited to a metal with partly filled d bands. The host is probably unstable at 0 K.", "r²SCAN": -2.53, "HSE06": -2.65, "rev-vdW-DF2": -2.28}, {"member": "Ce", "note": "The host is probably unstable at 0 K.", "r²SCAN": -2.66, "rev-vdW-DF2": -2.37}, {"member": "Gd", "note": "The 4f electrons of Gd are held in the core, in the metal too, which may move all these values alike by some tenths of an eV. The host is probably unstable at 0 K. Its 4f electrons are held in the core.", "r²SCAN": -2.0, "HSE06": -2.17, "rev-vdW-DF2": -1.77}, {"member": "Er", "note": "The shift of VASP's values is 0.20 eV upwards. The 4f electrons of Er are held in the core, in the metal too, which may move all these values alike by some tenths of an eV. The host is probably unstable at 0 K. Its 4f electrons are held in the core.", "r²SCAN": -1.69, "HSE06": -1.88, "rev-vdW-DF2": -1.44}, {"member": "Hf", "note": "HSE06's value rests on elemental Hf, and a hybrid is poorly suited to a metal with partly filled d bands. The host is probably unstable at 0 K.", "r²SCAN": -1.66, "HSE06": -1.97, "rev-vdW-DF2": -1.34}, {"member": "Ta", "note": "HSE06's value rests on elemental Ta, and a hybrid is poorly suited to a metal with partly filled d bands. The host is probably unstable at 0 K.", "r²SCAN": -0.53, "HSE06": -0.78, "rev-vdW-DF2": -0.34}, {"member": "W", "note": "HSE06's value rests on elemental W, and a hybrid is poorly suited to a metal with partly filled d bands. The shift of VASP's values is 0.51 eV downwards. The host is probably unstable at 0 K.", "r²SCAN": 1.7, "HSE06": 1.51, "rev-vdW-DF2": 1.78}, {"member": "Re", "note": "HSE06's value rests on elemental Re, and a hybrid is poorly suited to a metal with partly filled d bands. The shift of VASP's values is 0.61 eV downwards. The host is probably unstable at 0 K.", "r²SCAN": 4.21, "HSE06": 3.95, "rev-vdW-DF2": 4.31}, {"member": "Ir", "note": "HSE06's value rests on elemental Ir, and a hybrid is poorly suited to a metal with partly filled d bands. The host is probably unstable at 0 K. It has no larger supercell.", "r²SCAN": 8.04, "HSE06": 7.42, "rev-vdW-DF2": 8.12}, {"member": "Pt", "note": "The host is probably unstable at 0 K. It has no larger supercell.", "r²SCAN": 8.06, "rev-vdW-DF2": 8.01}, {"member": "Au", "note": "The charge in mid-gap is −1 in r²SCAN, +1 in HSE06, −1 in rev-vdW-DF2. The host is probably unstable at 0 K.", "r²SCAN": 8.81, "HSE06": 8.43, "rev-vdW-DF2": 8.51}, {"member": "Pb", "note": "The host is probably unstable at 0 K.", "r²SCAN": 4.66, "HSE06": 4.71, "rev-vdW-DF2": 4.5}, {"member": "Bi", "note": "The host is probably unstable at 0 K.", "r²SCAN": 4.35, "HSE06": 4.21, "rev-vdW-DF2": 4.14}], "agreement": {"margin": 0.1, "all methods": {"on_each_member's_sign": {"agree": 47, "disagree": 1}, "on_each_pair's_order": {"agree": 1055, "disagree": 26, "too_close_to_tell": 47}}, "rev-vdW-DF2 against r²SCAN": {"on_each_member's_sign": {"agree": 47, "disagree": 0, "too_close_to_tell": 1}, "on_each_pair's_order": {"agree": 1079, "disagree": 10, "too_close_to_tell": 39}, "mean_difference": 0.085, "mean_absolute_difference_as_percent_of_the_mean_size": 4.5, "mean_absolute_difference_in_changes_between_members_as_percent_of_their_mean_size": 6.6}, "HSE06 against r²SCAN": {"on_each_member's_sign": {"agree": 44, "disagree": 0, "too_close_to_tell": 1}, "on_each_pair's_order": {"agree": 945, "disagree": 11, "too_close_to_tell": 34}, "mean_difference": -0.371, "mean_absolute_difference_as_percent_of_the_mean_size": 9.9, "mean_absolute_difference_in_changes_between_members_as_percent_of_their_mean_size": 9.5}}}, {"quantity": "its charge with the Fermi level in mid-gap", "methods_and_checks": ["Each member is one guest atom in a supercell at one k-point, corrected for the cell's size, and usually by a larger cell in r²SCAN, which in narrow gaps has four. With VASP its structures were searched for in PBEsol and relaxed in r²SCAN, with rVV10 where that is named. The hybrids HSE06 and DD-RSH-CAM, in our DFT code, start mainly from those and from each other's, and r²SCAN's levels are set against HSE06's band edges, so the three aren't independent. Spin–orbit coupling is left out. Where an element has several sites, members may be on different ones. A value that isn't settled is left out, and the members' own records have further doubts. On 104 measured levels r²SCAN was 14% of the gap off on average, which passed our mark. It missed on 3d metals on a site and in Ge. On 105 measured levels HSE06 was 13% of the gap off on average, which passed our mark. It missed on 3d metals on a site, on interstitials and in Ge. On 98 measured levels DD-RSH-CAM was 16% of the gap off on average, which passed our mark. It missed on 3d metals on a site, on interstitials, in Ge, on single acceptors, on interstitial hydrogen and on 3d metals. The tests of the method as it's run here weren't blind: the calculation, and our rules for which values count, were refined after results on those cases had been seen, though nothing was fitted to them. In earlier blind tests against measurement, all three passed our mark on hydrogen and missed it on single donors, and r²SCAN passed it on 3d metals and missed it on single acceptors. In the tallies, a charge of 0 or two equal charges count as too close to tell."], "members": [{"member": "Li", "note": "The host is probably unstable at 0 K.", "r²SCAN": -1.0, "HSE06": -1.0, "DD-RSH-CAM": -1.0}, {"member": "B", "note": "The host is probably unstable at 0 K.", "r²SCAN": 1.0, "HSE06": 1.0, "DD-RSH-CAM": 1.0}, {"member": "C", "note": "The host is probably unstable at 0 K.", "r²SCAN": 2.0, "HSE06": 2.0, "DD-RSH-CAM": 2.0}, {"member": "Na", "note": "The host is probably unstable at 0 K.", "r²SCAN": -1.0, "HSE06": -1.0, "DD-RSH-CAM": -1.0}, {"member": "Mg", "note": "The host is probably unstable at 0 K.", "r²SCAN": 0.0, "HSE06": 0.0, "DD-RSH-CAM": 0.0}, {"member": "Al", "note": "The host is probably unstable at 0 K.", "r²SCAN": 1.0, "HSE06": 1.0, "DD-RSH-CAM": 1.0}, {"member": "Si", "note": "The host is probably unstable at 0 K. It has no larger supercell.", "r²SCAN": 2.0, "HSE06": 2.0, "DD-RSH-CAM": 2.0}, {"member": "P", "note": "The host is probably unstable at 0 K.", "r²SCAN": 3.0, "HSE06": 3.0, "DD-RSH-CAM": 3.0}, {"member": "K", "note": "The host is probably unstable at 0 K. It has no larger supercell.", "r²SCAN": -1.0, "HSE06": -1.0, "DD-RSH-CAM": -1.0}, {"member": "Ca", "note": "The host is probably unstable at 0 K.", "r²SCAN": 0.0, "HSE06": 0.0, "DD-RSH-CAM": 0.0}, {"member": "Sc", "note": "The host is probably unstable at 0 K.", "r²SCAN": 1.0, "HSE06": 1.0, "DD-RSH-CAM": 1.0}, {"member": "V", "note": "The host is probably unstable at 0 K.", "r²SCAN": 3.0, "HSE06": 2.0, "DD-RSH-CAM": 1.0}, {"member": "Cr", "note": "The host is probably unstable at 0 K.", "r²SCAN": 1.0, "HSE06": 1.0, "DD-RSH-CAM": 1.0}, {"member": "Mn", "note": "The host is probably unstable at 0 K.", "r²SCAN": 1.0, "HSE06": 1.0, "DD-RSH-CAM": 0.0}, {"member": "Fe", "note": "The host is probably unstable at 0 K.", "r²SCAN": 1.0, "HSE06": 1.0, "DD-RSH-CAM": 1.0}, {"member": "Co", "note": "The host is probably unstable at 0 K. It has no larger supercell. It was also given starting structures that our other runs suggested, which other members may have lacked.", "r²SCAN": 1.0, "HSE06": 0.0, "DD-RSH-CAM": 0.0}, {"member": "Ni", "note": "The host is probably unstable at 0 K.", "r²SCAN": 0.0, "HSE06": 0.0, "DD-RSH-CAM": 0.0}, {"member": "Cu", "note": "The host is probably unstable at 0 K.", "r²SCAN": 0.0, "HSE06": 0.0, "DD-RSH-CAM": 0.0}, {"member": "Zn", "note": "The host is probably unstable at 0 K.", "r²SCAN": 0.0, "HSE06": 0.0, "DD-RSH-CAM": 0.0}, {"member": "Ga", "note": "The host is probably unstable at 0 K.", "r²SCAN": 1.0, "HSE06": 1.0, "DD-RSH-CAM": 1.0}, {"member": "Ge", "note": "The host is probably unstable at 0 K.", "r²SCAN": 2.0, "HSE06": 2.0, "DD-RSH-CAM": 2.0}, {"member": "As", "note": "The host is probably unstable at 0 K.", "r²SCAN": 1.0, "HSE06": 1.0, "DD-RSH-CAM": 1.0}, {"member": "Y", "note": "The host is probably unstable at 0 K.", "r²SCAN": 1.0, "HSE06": 1.0, "DD-RSH-CAM": 1.0}, {"member": "Zr", "note": "The host is probably unstable at 0 K.", "r²SCAN": 2.0, "HSE06": 2.0, "DD-RSH-CAM": 2.0}, {"member": "Nb", "note": "The host is probably unstable at 0 K.", "r²SCAN": 3.0, "HSE06": 3.0, "DD-RSH-CAM": 3.0}, {"member": "Mo", "note": "The host is probably unstable at 0 K.", "r²SCAN": 4.0, "HSE06": 4.0, "DD-RSH-CAM": 4.0}, {"member": "Ru", "note": "The host is probably unstable at 0 K.", "r²SCAN": 2.0, "HSE06": 2.0, "DD-RSH-CAM": 2.0}, {"member": "Rh", "note": "The host is probably unstable at 0 K.", "r²SCAN": 1.0, "HSE06": 1.0, "DD-RSH-CAM": 1.0}, {"member": "Pd", "note": "The host is probably unstable at 0 K.", "r²SCAN": 0.0, "HSE06": 0.0, "DD-RSH-CAM": 0.0}, {"member": "Ag", "note": "The host is probably unstable at 0 K.", "r²SCAN": -1.0, "HSE06": -1.0, "DD-RSH-CAM": -1.0}, {"member": "Cd", "note": "The host is probably unstable at 0 K.", "r²SCAN": 0.0, "HSE06": 0.0, "DD-RSH-CAM": 0.0}, {"member": "In", "note": "The host is probably unstable at 0 K.", "r²SCAN": 1.0, "HSE06": 1.0, "DD-RSH-CAM": 1.0}, {"member": "Sn", "note": "The host is probably unstable at 0 K.", "r²SCAN": 2.0, "HSE06": 2.0, "DD-RSH-CAM": 2.0}, {"member": "Sb", "note": "The host is probably unstable at 0 K.", "r²SCAN": 1.0}, {"member": "Ba", "note": "The host is probably unstable at 0 K.", "r²SCAN": 0.0, "HSE06": 0.0, "DD-RSH-CAM": 0.0}, {"member": "La", "note": "The host is probably unstable at 0 K.", "r²SCAN": 1.0, "HSE06": 1.0, "DD-RSH-CAM": 1.0}, {"member": "Ce", "note": "The host is probably unstable at 0 K.", "r²SCAN": 2.0}, {"member": "Gd", "note": "The host is probably unstable at 0 K. Its 4f electrons are held in the core.", "r²SCAN": 1.0, "HSE06": 1.0, "DD-RSH-CAM": 1.0}, {"member": "Er", "note": "The host is probably unstable at 0 K. Its 4f electrons are held in the core.", "r²SCAN": 1.0, "HSE06": 1.0, "DD-RSH-CAM": 1.0}, {"member": "Hf", "note": "The host is probably unstable at 0 K.", "r²SCAN": 2.0, "HSE06": 2.0, "DD-RSH-CAM": 2.0}, {"member": "Ta", "note": "The host is probably unstable at 0 K.", "r²SCAN": 3.0, "HSE06": 3.0, "DD-RSH-CAM": 3.0}, {"member": "W", "note": "The host is probably unstable at 0 K.", "r²SCAN": 4.0, "HSE06": 4.0, "DD-RSH-CAM": 4.0}, {"member": "Re", "note": "The host is probably unstable at 0 K.", "r²SCAN": 4.0, "HSE06": 4.0, "DD-RSH-CAM": 4.0}, {"member": "Ir", "note": "The host is probably unstable at 0 K. It has no larger supercell.", "r²SCAN": 1.0, "HSE06": 1.0, "DD-RSH-CAM": 1.0}, {"member": "Pt", "note": "The host is probably unstable at 0 K. It has no larger supercell.", "r²SCAN": 0.0}, {"member": "Au", "note": "The host is probably unstable at 0 K.", "r²SCAN": -1.0, "HSE06": 1.0, "DD-RSH-CAM": -1.0}, {"member": "Pb", "note": "The host is probably unstable at 0 K.", "r²SCAN": 0.0, "HSE06": 0.0, "DD-RSH-CAM": 0.0}, {"member": "Bi", "note": "The host is probably unstable at 0 K.", "r²SCAN": 1.0, "HSE06": 1.0, "DD-RSH-CAM": 1.0}], "agreement": {"all methods": {"on_each_member's_sign": {"agree": 33, "disagree": 1, "too_close_to_tell": 11}, "on_each_pair's_order": {"agree": 712, "disagree": 17, "too_close_to_tell": 261}}, "HSE06 against r²SCAN": {"on_each_member's_sign": {"agree": 34, "disagree": 1, "too_close_to_tell": 10}, "on_each_pair's_order": {"agree": 736, "disagree": 10, "too_close_to_tell": 244}, "mean_difference": 0.0, "mean_absolute_difference_as_percent_of_the_mean_size": 6.7, "mean_absolute_difference_in_changes_between_members_as_percent_of_their_mean_size": 11.9}, "DD-RSH-CAM against r²SCAN": {"on_each_member's_sign": {"agree": 34, "disagree": 0, "too_close_to_tell": 11}, "on_each_pair's_order": {"agree": 738, "disagree": 7, "too_close_to_tell": 245}, "mean_difference": -0.0889, "mean_absolute_difference_as_percent_of_the_mean_size": 6.7, "mean_absolute_difference_in_changes_between_members_as_percent_of_their_mean_size": 11.6}}}, {"quantity": "the distance from the guest to its nearest atom at that charge, in Å", "methods_and_checks": ["It is VASP's, in the first supercell, after a search in PBEsol, and wasn't checked against measurement. Each functional relaxes from the last one's structure, and stops once it's predicted to gain under 8 meV more (16 in r²SCAN, after its first step), so distances may be a few hundredths of an Å off its own minimum, or still the last one's."], "members": [{"member": "Li", "note": "The host is probably unstable at 0 K.", "r²SCAN": 2.12}, {"member": "B", "note": "The host is probably unstable at 0 K.", "r²SCAN": 1.38}, {"member": "C", "note": "The host is probably unstable at 0 K.", "r²SCAN": 1.28}, {"member": "Na", "note": "The host is probably unstable at 0 K.", "r²SCAN": 2.59}, {"member": "Mg", "note": "The host is probably unstable at 0 K.", "r²SCAN": 2.12}, {"member": "Al", "note": "The host is probably unstable at 0 K.", "r²SCAN": 1.85}, {"member": "Si", "note": "The host is probably unstable at 0 K. It has no larger supercell.", "r²SCAN": 1.64}, {"member": "P", "note": "The host is probably unstable at 0 K.", "r²SCAN": 1.5}, {"member": "K", "note": "The host is probably unstable at 0 K. It has no larger supercell.", "r²SCAN": 2.81}, {"member": "Ca", "note": "The host is probably unstable at 0 K.", "r²SCAN": 2.48}, {"member": "Sc", "note": "The host is probably unstable at 0 K.", "r²SCAN": 2.09}, {"member": "V", "note": "The host is probably unstable at 0 K.", "r²SCAN": 1.75}, {"member": "Cr", "note": "The host is probably unstable at 0 K.", "r²SCAN": 1.89}, {"member": "Mn", "note": "The host is probably unstable at 0 K.", "r²SCAN": 1.96}, {"member": "Fe", "note": "The host is probably unstable at 0 K.", "r²SCAN": 1.97}, {"member": "Co", "note": "The host is probably unstable at 0 K. It has no larger supercell. It was also given starting structures that our other runs suggested, which other members may have lacked.", "r²SCAN": 1.84}, {"member": "Ni", "note": "The host is probably unstable at 0 K.", "r²SCAN": 1.87}, {"member": "Cu", "note": "The host is probably unstable at 0 K.", "r²SCAN": 1.95}, {"member": "Zn", "note": "The host is probably unstable at 0 K.", "r²SCAN": 2.06}, {"member": "Ga", "note": "The host is probably unstable at 0 K.", "r²SCAN": 1.96}, {"member": "Ge", "note": "The host is probably unstable at 0 K.", "r²SCAN": 1.85}, {"member": "As", "note": "The host is probably unstable at 0 K.", "r²SCAN": 1.84}, {"member": "Y", "note": "The host is probably unstable at 0 K.", "r²SCAN": 2.37}, {"member": "Zr", "note": "The host is probably unstable at 0 K.", "r²SCAN": 2.08}, {"member": "Nb", "note": "The host is probably unstable at 0 K.", "r²SCAN": 1.96}, {"member": "Mo", "note": "The host is probably unstable at 0 K.", "r²SCAN": 1.69}, {"member": "Ru", "note": "The host is probably unstable at 0 K.", "r²SCAN": 1.92}, {"member": "Rh", "note": "The host is probably unstable at 0 K.", "r²SCAN": 1.93}, {"member": "Pd", "note": "The host is probably unstable at 0 K.", "r²SCAN": 2.03}, {"member": "Ag", "note": "The host is probably unstable at 0 K.", "r²SCAN": 2.61}, {"member": "Cd", "note": "The host is probably unstable at 0 K.", "r²SCAN": 2.37}, {"member": "In", "note": "The host is probably unstable at 0 K.", "r²SCAN": 2.24}, {"member": "Sn", "note": "The host is probably unstable at 0 K.", "r²SCAN": 2.14}, {"member": "Sb", "note": "The host is probably unstable at 0 K.", "r²SCAN": 2.1}, {"member": "Ba", "note": "The host is probably unstable at 0 K.", "r²SCAN": 2.79}, {"member": "La", "note": "The host is probably unstable at 0 K.", "r²SCAN": 2.68}, {"member": "Ce", "note": "The host is probably unstable at 0 K.", "r²SCAN": 2.38}, {"member": "Gd", "note": "The host is probably unstable at 0 K. Its 4f electrons are held in the core.", "r²SCAN": 2.39}, {"member": "Er", "note": "The host is probably unstable at 0 K. Its 4f electrons are held in the core.", "r²SCAN": 2.33}, {"member": "Hf", "note": "The host is probably unstable at 0 K.", "r²SCAN": 2.03}, {"member": "Ta", "note": "The host is probably unstable at 0 K.", "r²SCAN": 1.98}, {"member": "W", "note": "The host is probably unstable at 0 K.", "r²SCAN": 1.74}, {"member": "Re", "note": "The host is probably unstable at 0 K.", "r²SCAN": 1.7}, {"member": "Ir", "note": "The host is probably unstable at 0 K. It has no larger supercell.", "r²SCAN": 1.94}, {"member": "Pt", "note": "The host is probably unstable at 0 K. It has no larger supercell.", "r²SCAN": 2.03}, {"member": "Au", "note": "The host is probably unstable at 0 K.", "r²SCAN": 2.44}, {"member": "Pb", "note": "The host is probably unstable at 0 K.", "r²SCAN": 2.63}, {"member": "Bi", "note": "The host is probably unstable at 0 K.", "r²SCAN": 2.25}]}]}